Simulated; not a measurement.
{"material": "amorphous Sc₀.₇Sn₀.₃O₁.₄₁N₀.₁₆ on 4H-SiC", "family": "amorphous insulators on GaN and silicon carbide", "design": {"channel": "4H-SiC", "host": "Sc", "guest": "Sn", "share": 0.3, "nitrogen": 0.1}, "what": "one periodic stack of amorphous Sc₀.₇Sn₀.₃O₁.₄₁N₀.₁₆ and 4H-SiC(0001), with two interfaces", "formula": "Sc28Sn12C120H24N8O66Si120", "method": "Quenched from the melt with the learned potential PET-MAD, and partly relaxed in r²SCAN with the channel's inner planes held. The barriers use this stack's line-up, HSE06 edges for the channel, and dielectric-dependent PBE0 edges for the vibrating glass. The channel is two mirrored halves, whose backs are capped with hydrogen and face each other across a gap.", "check_against_measurements": {"summary": "Barriers for holes were compared with 18 photoemission values from three groups, mostly of simple oxides on GaN. A change of insulator within one group's values was 0.63 eV off, against 1.03 eV for predicting no change, but among the metal oxides alone it was hardly better than predicting no change. Barriers for electrons failed the same check (1.6 eV off, no better than no change), and oxynitrides, the interface's own dipole and the other properties are unchecked.", "properties": {"barrier for holes": {"bar": "missed, with an error in a change of 0.63 eV, where 0.5 was allowed and predicting no change gives 1.03", "least_change_taken_as_resolved": "0.65 eV"}}, "failed": {"barrier for electrons": "an error in a change of 1.63 eV, against a bar of 0.50 and 1.60 for predicting no change"}}, "known_limit": "Against 12 measured cases on GaN and SiC, ten of this method's conduction edges were within about 0.8 eV, as often high as low. MgO's was about 3 eV too low, and that of an oxide of Al and Ti 1.5 eV too high. So a change in the barrier for electrons between insulators was no better than predicting none.", "caveats": ["By our own rule, a cell is partly crystallised if its cations' strongest Bragg peak is over half a perfect crystal's. Glassy ones have 0.15 to 0.4 of it, and some lie between.", "The hybrid's gaps of these glasses can miss those of real films by about 2 eV either way. Silica's is 9.9 eV against a measured 8.9 (Afanas'ev and Stesmans, 2000), and MgO's barriers on GaN are 2.3 eV for holes and 0.1 for electrons, against a measured 1.2 and 2.8 (Supardan and colleagues, 2019)."], "quench_ps": 13.8, "partly_crystallised": false, "strongest_bragg_peak_of_the_cations": 0.254, "barriers_ev": {"electrons": null, "holes": null}, "r2scan_gap_at_one_k_point_ev": 0.043, "largest_force_left_ev_angstrom": 0.272, "structure_from_learned_potential": {"lattice_angstrom": [[9.228, 5.328, 0.0], [-9.228, 5.328, 0.0], [0.0, 0.0, 46.512]], "sites_fractional": [["Si", 0.998, 0.5025, 0.5912], ["Si", 0.1658, 0.8344, 0.5902], ["Si", 0.9965, 0.0015, 0.5885], ["Si", 0.1694, 0.3379, 0.5881], ["Si", 0.3297, 0.6674, 0.5894], ["Si", 0.3274, 0.1665, 0.5883], ["Si", 0.4994, 0.509, 0.5916], ["Si", 0.6633, 0.8365, 0.5892], ["Si", 0.4977, 0.0009, 0.5893], ["Si", 0.6646, 0.3363, 0.5903], ["Si", 0.8308, 0.6693, 0.5905], ["Si", 0.838, 0.1745, 0.5897], ["C", 0.163, 0.6666, 0.5759], ["C", 0.3315, 0.0013, 0.5752], ["C", 0.164, 0.1682, 0.5746], ["C", 0.334, 0.5037, 0.575], ["C", 0.4966, 0.8343, 0.5751], ["C", 0.4979, 0.3371, 0.5769], ["C", 0.6668, 0.6711, 0.5758], ["C", 0.8309, 0.0041, 0.5756], ["C", 0.6682, 0.1709, 0.5761], ["C", 0.8316, 0.5012, 0.5764], ["C", 0.9988, 0.8344, 0.5759], ["C", 0.0012, 0.3385, 0.5757], ["Si", 0.1657, 0.6664, 0.5356], ["Si", 0.3328, 0.9998, 0.5352], ["Si", 0.1663, 0.1667, 0.5348], ["Si", 0.334, 0.5009, 0.5352], ["Si", 0.4992, 0.8332, 0.5352], ["Si", 0.4999, 0.3344, 0.5359], ["Si", 0.6666, 0.6673, 0.5356], ["Si", 0.8326, 0.0007, 0.5353], ["Si", 0.6671, 0.1676, 0.5356], ["Si", 0.8331, 0.5001, 0.5358], ["Si", 0.9997, 0.8332, 0.5356], ["Si", 1.0, 0.3345, 0.5353], ["C", 0.1667, 0.5, 0.5216], ["C", 0.3333, 0.8333, 0.5216], ["C", 0.1667, 1.0, 0.5216], ["C", 0.3333, 0.3333, 0.5216], ["C", 0.5, 0.6667, 0.5216], ["C", 0.5, 0.1667, 0.5216], ["C", 0.6667, 0.5, 0.5216], ["C", 0.8333, 0.8333, 0.5216], ["C", 0.6667, 1.0, 0.5216], ["C", 0.8333, 0.3333, 0.5216], ["C", 0.0, 0.6667, 0.5216], ["C", 0.0, 0.1667, 0.5216], ["Si", 0.1667, 0.5, 0.4809], ["Si", 0.3333, 0.8333, 0.4809], ["Si", 0.1667, 1.0, 0.4809], ["Si", 0.3333, 0.3333, 0.4809], ["Si", 0.5, 0.6667, 0.4809], ["Si", 0.5, 0.1667, 0.4809], ["Si", 0.6667, 0.5, 0.4809], ["Si", 0.8333, 0.8333, 0.4809], ["Si", 0.6667, 1.0, 0.4809], ["Si", 0.8333, 0.3333, 0.4809], ["Si", 0.0, 0.6667, 0.4809], ["Si", 0.0, 0.1667, 0.4809], ["C", 0.1667, 0.6667, 0.4674], ["C", 0.3333, 0.0, 0.4674], ["C", 0.1667, 0.1667, 0.4674], ["C", 0.3333, 0.5, 0.4674], ["C", 0.5, 0.8333, 0.4674], ["C", 0.5, 0.3333, 0.4674], ["C", 0.6667, 0.6667, 0.4674], ["C", 0.8333, 0.0, 0.4674], ["C", 0.6667, 0.1667, 0.4674], ["C", 0.8333, 0.5, 0.4674], ["C", 0.0, 0.8333, 0.4674], ["C", 0.0, 0.3333, 0.4674], ["Si", 0.1667, 0.6667, 0.4268], ["Si", 0.3333, 0.0, 0.4268], ["Si", 0.1667, 0.1667, 0.4268], ["Si", 0.3333, 0.5, 0.4268], ["Si", 0.5, 0.8333, 0.4268], ["Si", 0.5, 0.3333, 0.4268], ["Si", 0.6667, 0.6667, 0.4268], ["Si", 0.8333, 0.0, 0.4268], ["Si", 0.6667, 0.1667, 0.4268], ["Si", 0.8333, 0.5, 0.4268], ["Si", 0.0, 0.8333, 0.4268], ["Si", 0.0, 0.3333, 0.4268], ["C", 1.0, 0.5, 0.4134], ["C", 0.1667, 0.8333, 0.4134], ["C", 0.0, 0.0, 0.4134], ["C", 0.1667, 0.3333, 0.4134], ["C", 0.3333, 0.6667, 0.4134], ["C", 0.3333, 0.1667, 0.4134], ["C", 0.5, 0.5, 0.4134], ["C", 0.6667, 0.8333, 0.4134], ["C", 0.5, 1.0, 0.4134], ["C", 0.6667, 0.3333, 0.4134], ["C", 0.8333, 0.6667, 0.4134], ["C", 0.8333, 0.1667, 0.4134], ["Si", 1.0, 0.5, 0.3727], ["Si", 0.1667, 0.8333, 0.3727], ["Si", 0.0, 0.0, 0.3727], ["Si", 0.1667, 0.3333, 0.3727], ["Si", 0.3333, 0.6667, 0.3727], ["Si", 0.3333, 0.1667, 0.3727], ["Si", 0.5, 0.5, 0.3727], ["Si", 0.6667, 0.8333, 0.3727], ["Si", 0.5, 1.0, 0.3727], ["Si", 0.6667, 0.3333, 0.3727], ["Si", 0.8333, 0.6667, 0.3727], ["Si", 0.8333, 0.1667, 0.3727], ["C", 0.1667, 0.6667, 0.3591], ["C", 0.3333, 0.0, 0.3591], ["C", 0.1667, 0.1667, 0.3591], ["C", 0.3333, 0.5, 0.3591], ["C", 0.5, 0.8333, 0.3591], ["C", 0.5, 0.3333, 0.3591], ["C", 0.6667, 0.6667, 0.3591], ["C", 0.8333, 0.0, 0.3591], ["C", 0.6667, 0.1667, 0.3591], ["C", 0.8333, 0.5, 0.3591], ["C", 0.0, 0.8333, 0.3591], ["C", 0.0, 0.3333, 0.3591], ["H", 0.1667, 0.6667, 0.3361], ["H", 0.3333, 0.0, 0.3361], ["H", 0.1667, 0.1667, 0.3361], ["H", 0.3333, 0.5, 0.3361], ["H", 0.5, 0.8333, 0.3361], ["H", 0.5, 0.3333, 0.3361], ["H", 0.6667, 0.6667, 0.3361], ["H", 0.8333, 0.0, 0.3361], ["H", 0.6667, 0.1667, 0.3361], ["H", 0.8333, 0.5, 0.3361], ["H", 0.0, 0.8333, 0.3361], ["H", 0.0, 0.3333, 0.3361], ["Si", 0.0001, 0.5023, 0.0006], ["Si", 0.1676, 0.8362, 0.0009], ["Si", 0.0009, 0.9999, 0.9993], ["Si", 0.1667, 0.3325, 0.9998], ["Si", 0.3329, 0.6717, 0.9986], ["Si", 0.3358, 0.1698, 0.0], ["Si", 0.502, 0.5049, 1.0], ["Si", 0.6664, 0.8347, 0.9989], ["Si", 0.4976, 0.9989, 0.9982], ["Si", 0.6692, 0.3341, 0.0], ["Si", 0.8321, 0.6666, 0.9993], ["Si", 0.8351, 0.1647, 0.9998], ["C", 0.167, 0.6687, 0.0135], ["C", 0.3346, 0.0026, 0.0136], ["C", 0.1677, 0.1668, 0.0137], ["C", 0.3328, 0.503, 0.0128], ["C", 0.4994, 0.8351, 0.0132], ["C", 0.5027, 0.3369, 0.0134], ["C", 0.6672, 0.6687, 0.0136], ["C", 0.8343, 0.9999, 0.0133], ["C", 0.6665, 0.1649, 0.0128], ["C", 0.833, 0.5006, 0.0139], ["C", 0.9997, 0.8335, 0.0137], ["C", 0.0002, 0.3338, 0.0135], ["Si", 0.167, 0.667, 0.054], ["Si", 0.3338, 0.0006, 0.054], ["Si", 0.1667, 0.1664, 0.0539], ["Si", 0.3333, 0.5009, 0.0536], ["Si", 0.4999, 0.8337, 0.0535], ["Si", 0.5007, 0.3342, 0.0539], ["Si", 0.6667, 0.667, 0.0539], ["Si", 0.8334, 0.9999, 0.0538], ["Si", 0.6664, 0.1658, 0.0536], ["Si", 0.833, 0.5001, 0.0541], ["Si", 0.9998, 0.8334, 0.0539], ["Si", 1.0, 0.3332, 0.0539], ["C", 0.1667, 0.5, 0.0676], ["C", 0.3333, 0.8333, 0.0676], ["C", 0.1667, 1.0, 0.0676], ["C", 0.3333, 0.3333, 0.0676], ["C", 0.5, 0.6667, 0.0676], ["C", 0.5, 0.1667, 0.0676], ["C", 0.6667, 0.5, 0.0676], ["C", 0.8333, 0.8333, 0.0676], ["C", 0.6667, 1.0, 0.0676], ["C", 0.8333, 0.3333, 0.0676], ["C", 0.0, 0.6667, 0.0676], ["C", 0.0, 0.1667, 0.0676], ["Si", 0.1667, 0.5, 0.1083], ["Si", 0.3333, 0.8333, 0.1083], ["Si", 0.1667, 1.0, 0.1083], ["Si", 0.3333, 0.3333, 0.1083], ["Si", 0.5, 0.6667, 0.1083], ["Si", 0.5, 0.1667, 0.1083], ["Si", 0.6667, 0.5, 0.1083], ["Si", 0.8333, 0.8333, 0.1083], ["Si", 0.6667, 1.0, 0.1083], ["Si", 0.8333, 0.3333, 0.1083], ["Si", 0.0, 0.6667, 0.1083], ["Si", 0.0, 0.1667, 0.1083], ["C", 0.1667, 0.6667, 0.1218], ["C", 0.3333, 0.0, 0.1218], ["C", 0.1667, 0.1667, 0.1218], ["C", 0.3333, 0.5, 0.1218], ["C", 0.5, 0.8333, 0.1218], ["C", 0.5, 0.3333, 0.1218], ["C", 0.6667, 0.6667, 0.1218], ["C", 0.8333, 0.0, 0.1218], ["C", 0.6667, 0.1667, 0.1218], ["C", 0.8333, 0.5, 0.1218], ["C", 0.0, 0.8333, 0.1218], ["C", 0.0, 0.3333, 0.1218], ["Si", 0.1667, 0.6667, 0.1624], ["Si", 0.3333, 0.0, 0.1624], ["Si", 0.1667, 0.1667, 0.1624], ["Si", 0.3333, 0.5, 0.1624], ["Si", 0.5, 0.8333, 0.1624], ["Si", 0.5, 0.3333, 0.1624], ["Si", 0.6667, 0.6667, 0.1624], ["Si", 0.8333, 0.0, 0.1624], ["Si", 0.6667, 0.1667, 0.1624], ["Si", 0.8333, 0.5, 0.1624], ["Si", 0.0, 0.8333, 0.1624], ["Si", 0.0, 0.3333, 0.1624], ["C", 1.0, 0.5, 0.1758], ["C", 0.1667, 0.8333, 0.1758], ["C", 0.0, 0.0, 0.1758], ["C", 0.1667, 0.3333, 0.1758], ["C", 0.3333, 0.6667, 0.1758], ["C", 0.3333, 0.1667, 0.1758], ["C", 0.5, 0.5, 0.1758], ["C", 0.6667, 0.8333, 0.1758], ["C", 0.5, 1.0, 0.1758], ["C", 0.6667, 0.3333, 0.1758], ["C", 0.8333, 0.6667, 0.1758], ["C", 0.8333, 0.1667, 0.1758], ["Si", 1.0, 0.5, 0.2165], ["Si", 0.1667, 0.8333, 0.2165], ["Si", 0.0, 0.0, 0.2165], ["Si", 0.1667, 0.3333, 0.2165], ["Si", 0.3333, 0.6667, 0.2165], ["Si", 0.3333, 0.1667, 0.2165], ["Si", 0.5, 0.5, 0.2165], ["Si", 0.6667, 0.8333, 0.2165], ["Si", 0.5, 1.0, 0.2165], ["Si", 0.6667, 0.3333, 0.2165], ["Si", 0.8333, 0.6667, 0.2165], ["Si", 0.8333, 0.1667, 0.2165], ["C", 0.1667, 0.6667, 0.2301], ["C", 0.3333, 0.0, 0.2301], ["C", 0.1667, 0.1667, 0.2301], ["C", 0.3333, 0.5, 0.2301], ["C", 0.5, 0.8333, 0.2301], ["C", 0.5, 0.3333, 0.2301], ["C", 0.6667, 0.6667, 0.2301], ["C", 0.8333, 0.0, 0.2301], ["C", 0.6667, 0.1667, 0.2301], ["C", 0.8333, 0.5, 0.2301], ["C", 0.0, 0.8333, 0.2301], ["C", 0.0, 0.3333, 0.2301], ["H", 0.1667, 0.6667, 0.2531], ["H", 0.3333, 0.0, 0.2531], ["H", 0.1667, 0.1667, 0.2531], ["H", 0.3333, 0.5, 0.2531], ["H", 0.5, 0.8333, 0.2531], ["H", 0.5, 0.3333, 0.2531], ["H", 0.6667, 0.6667, 0.2531], ["H", 0.8333, 0.0, 0.2531], ["H", 0.6667, 0.1667, 0.2531], ["H", 0.8333, 0.5, 0.2531], ["H", 0.0, 0.8333, 0.2531], ["H", 0.0, 0.3333, 0.2531], ["O", 0.6082, 0.127, 0.6777], ["O", 0.6505, 0.955, 0.7871], ["Sc", 0.1866, 0.6945, 0.6549], ["O", 0.3808, 0.1845, 0.6796], ["Sn", 0.2902, 0.817, 0.9333], ["O", 0.8258, 0.7725, 0.7029], ["O", 0.6456, 0.7404, 0.9021], ["Sc", 0.2473, 0.4265, 0.7741], ["O", 0.6592, 0.3364, 0.6261], ["O", 0.8187, 0.4481, 0.8671], ["Sn", 0.3104, 0.9415, 0.8342], ["O", 0.6757, 0.902, 0.6801], ["O", 0.427, 0.5859, 0.7963], ["O", 0.6818, 0.4449, 0.6877], ["Sc", 0.5523, 0.9371, 0.7092], ["O", 0.3434, 0.2941, 0.7901], ["O", 0.9035, 0.3153, 0.7633], ["O", 0.4525, 0.7686, 0.7405], ["O", 0.167, 0.3197, 0.9651], ["Sc", 0.7175, 0.1369, 0.7619], ["Sc", 0.7098, 0.3639, 0.8279], ["O", 0.8651, 0.0806, 0.8901], ["N", 0.7425, 0.1937, 0.8385], ["O", 0.7093, 0.239, 0.913], ["Sc", 0.2008, 0.565, 0.8295], ["O", 0.341, 0.0063, 0.9134], ["Sc", 0.8538, 0.28, 0.8765], ["O", 0.0001, 0.5064, 0.9656], ["O", 0.0038, 0.673, 0.6755], ["Sc", 0.4888, 0.687, 0.6517], ["O", 0.1685, 0.8408, 0.9656], ["Sn", 0.9698, 0.5161, 0.7748], ["N", 0.3361, 0.9623, 0.7895], ["N", 0.6984, 0.8293, 0.8455], ["Sc", 0.706, 0.5315, 0.7716], ["O", 0.7454, 0.723, 0.7894], ["Sc", 0.9743, 0.119, 0.9296], ["O", 0.9134, 0.7605, 0.8625], ["O", 0.4077, 0.2565, 0.7333], ["Sc", 0.7703, 0.6746, 0.8287], ["O", 0.5, 0.5353, 0.6254], ["O", 0.0881, 0.7156, 0.9137], ["O", 0.6589, 0.8309, 0.9646], ["Sc", 0.286, 0.1381, 0.8895], ["O", 0.9806, 0.9346, 0.9113], ["Sc", 0.5827, 0.7393, 0.7723], ["O", 0.6256, 0.3018, 0.7828], ["Sn", 0.2897, 0.7975, 0.7622], ["N", 0.1837, 0.7308, 0.7246], ["Sn", 0.3386, 0.3438, 0.9408], ["Sn", 0.8611, 0.3413, 0.9423], ["Sc", 0.2889, 0.5976, 0.7092], ["O", 0.5874, 0.4712, 0.8324], ["O", 0.4253, 0.7863, 0.9096], ["O", 0.6538, 0.8454, 0.6239], ["Sn", 0.67, 0.99, 0.8291], ["O", 0.0702, 0.4569, 0.8649], ["O", 0.1631, 0.7277, 0.8425], ["Sc", 0.0113, 0.76, 0.7155], ["O", 0.4969, 0.5113, 0.9647], ["O", 0.0769, 0.0102, 0.722], ["Sc", 0.6349, 0.5939, 0.7051], ["O", 0.3228, 0.6657, 0.6241], ["O", 0.3159, 0.1569, 0.6234], ["N", 0.1835, 0.5963, 0.7826], ["O", 0.1747, 0.2113, 0.9128], ["O", 0.2253, 0.3949, 0.7304], ["Sc", 0.6831, 0.0245, 0.648], ["Sc", 0.55, 0.2459, 0.7072], ["O", 0.0012, 0.3277, 0.9154], ["Sn", 0.8305, 0.8794, 0.881], ["O", 0.5875, 0.5839, 0.7456], ["O", 0.9892, 0.0068, 0.6227], ["O", 0.3515, 0.5036, 0.916], ["O", 0.8245, 0.6588, 0.6249], ["O", 0.4512, 0.2885, 0.9127], ["Sc", 0.8315, 0.531, 0.6539], ["O", 0.8477, 0.1685, 0.9643], ["Sc", 0.5159, 0.6934, 0.9362], ["O", 0.1704, 0.3739, 0.8145], ["Sc", 0.5172, 0.1688, 0.9345], ["N", 0.5059, 0.0068, 0.6254], ["O", 0.3538, 0.1867, 0.965], ["Sc", 0.1986, 0.3941, 0.8863], ["N", 0.0423, 0.1545, 0.6784], ["Sn", 0.1149, 0.0103, 0.6551], ["O", 0.3553, 0.5551, 0.8559], ["O", 0.9928, 0.4985, 0.6268], ["Sc", 0.0057, 0.6337, 0.872], ["Sc", 0.4201, 0.1758, 0.7716], ["O", 0.5465, 0.0978, 0.7359], ["O", 0.3348, 0.6876, 0.9634], ["Sc", 0.9929, 0.8097, 0.9407], ["Sn", 0.3759, 0.4076, 0.827], ["O", 0.1796, 0.3424, 0.6224], ["O", 0.3769, 0.7738, 0.6781], ["N", 0.8567, 0.5485, 0.8069], ["O", 0.279, 0.274, 0.8608], ["Sn", 0.0479, 0.3126, 0.6538], ["O", 0.6783, 0.3265, 0.9648], ["O", 0.855, 0.1889, 0.6256], ["O", 0.461, 0.8726, 0.8435], ["O", 0.8351, 0.6682, 0.9647], ["Sc", 0.4977, 0.7452, 0.8722], ["Sc", 0.8776, 0.979, 0.7064], ["O", 0.8769, 0.5885, 0.7447], ["O", 0.1417, 0.498, 0.6749], ["O", 0.4805, 0.9973, 0.9632], ["O", 0.0016, 0.9944, 0.9645], ["Sn", 0.4825, 0.1588, 0.6463], ["Sc", 0.2243, 0.2159, 0.7124], ["O", 0.4587, 0.5792, 0.6881], ["O", 0.1685, 0.8298, 0.6247], ["O", 0.7496, 0.0186, 0.7313]]}, "structure_after_r2scan": {"lattice_angstrom": [[9.228, 5.328, 0.0], [-9.228, 5.328, 0.0], [0.0, 0.0, 46.512]], "sites_fractional": [["Si", 0.9979, 0.5042, 0.5903], ["Si", 0.1665, 0.8378, 0.5904], ["Si", 0.9999, 0.0016, 0.5876], ["Si", 0.1705, 0.337, 0.5883], ["Si", 0.3317, 0.6674, 0.5893], ["Si", 0.333, 0.1696, 0.5881], ["Si", 0.5012, 0.5055, 0.5906], ["Si", 0.6619, 0.8326, 0.5884], ["Si", 0.5007, 0.0035, 0.5895], ["Si", 0.6685, 0.3376, 0.5892], ["Si", 0.8322, 0.6711, 0.5892], ["Si", 0.8381, 0.1709, 0.5902], ["C", 0.1654, 0.6698, 0.5769], ["C", 0.3328, 0.0023, 0.5759], ["C", 0.1672, 0.1691, 0.5749], ["C", 0.3349, 0.5031, 0.5754], ["C", 0.4969, 0.8349, 0.5754], ["C", 0.5008, 0.3365, 0.5766], ["C", 0.6666, 0.6692, 0.5754], ["C", 0.832, 0.0022, 0.5762], ["C", 0.6707, 0.1711, 0.5764], ["C", 0.833, 0.5032, 0.5759], ["C", 0.0007, 0.8352, 0.5756], ["C", 0.0015, 0.3376, 0.5768], ["Si", 0.1663, 0.6675, 0.5356], ["Si", 0.3328, 0.9997, 0.5352], ["Si", 0.1672, 0.1671, 0.5347], ["Si", 0.334, 0.5007, 0.5351], ["Si", 0.499, 0.8333, 0.5351], ["Si", 0.5002, 0.3341, 0.5354], ["Si", 0.6664, 0.6668, 0.5351], ["Si", 0.8327, 0.0004, 0.5352], ["Si", 0.668, 0.1675, 0.5354], ["Si", 0.8332, 0.5003, 0.5353], ["Si", 0.0003, 0.8333, 0.5351], ["Si", 0.9998, 0.3341, 0.5355], ["C", 0.1667, 0.5, 0.5216], ["C", 0.3333, 0.8333, 0.5216], ["C", 0.1667, 1.0, 0.5216], ["C", 0.3333, 0.3333, 0.5216], ["C", 0.5, 0.6667, 0.5216], ["C", 0.5, 0.1667, 0.5216], ["C", 0.6667, 0.5, 0.5216], ["C", 0.8333, 0.8333, 0.5216], ["C", 0.6667, 1.0, 0.5216], ["C", 0.8333, 0.3333, 0.5216], ["C", 0.0, 0.6667, 0.5216], ["C", 0.0, 0.1667, 0.5216], ["Si", 0.1667, 0.5, 0.4809], ["Si", 0.3333, 0.8333, 0.4809], ["Si", 0.1667, 1.0, 0.4809], ["Si", 0.3333, 0.3333, 0.4809], ["Si", 0.5, 0.6667, 0.4809], ["Si", 0.5, 0.1667, 0.4809], ["Si", 0.6667, 0.5, 0.4809], ["Si", 0.8333, 0.8333, 0.4809], ["Si", 0.6667, 1.0, 0.4809], ["Si", 0.8333, 0.3333, 0.4809], ["Si", 0.0, 0.6667, 0.4809], ["Si", 0.0, 0.1667, 0.4809], ["C", 0.1667, 0.6667, 0.4674], ["C", 0.3333, 0.0, 0.4674], ["C", 0.1667, 0.1667, 0.4674], ["C", 0.3333, 0.5, 0.4674], ["C", 0.5, 0.8333, 0.4674], ["C", 0.5, 0.3333, 0.4674], ["C", 0.6667, 0.6667, 0.4674], ["C", 0.8333, 0.0, 0.4674], ["C", 0.6667, 0.1667, 0.4674], ["C", 0.8333, 0.5, 0.4674], ["C", 0.0, 0.8333, 0.4674], ["C", 0.0, 0.3333, 0.4674], ["Si", 0.1667, 0.6667, 0.4268], ["Si", 0.3333, 0.0, 0.4268], ["Si", 0.1667, 0.1667, 0.4268], ["Si", 0.3333, 0.5, 0.4268], ["Si", 0.5, 0.8333, 0.4268], ["Si", 0.5, 0.3333, 0.4268], ["Si", 0.6667, 0.6667, 0.4268], ["Si", 0.8333, 0.0, 0.4268], ["Si", 0.6667, 0.1667, 0.4268], ["Si", 0.8333, 0.5, 0.4268], ["Si", 0.0, 0.8333, 0.4268], ["Si", 0.0, 0.3333, 0.4268], ["C", 1.0, 0.5, 0.4134], ["C", 0.1667, 0.8333, 0.4134], ["C", 0.0, 0.0, 0.4134], ["C", 0.1667, 0.3333, 0.4134], ["C", 0.3333, 0.6667, 0.4134], ["C", 0.3333, 0.1667, 0.4134], ["C", 0.5, 0.5, 0.4134], ["C", 0.6667, 0.8333, 0.4134], ["C", 0.5, 1.0, 0.4134], ["C", 0.6667, 0.3333, 0.4134], ["C", 0.8333, 0.6667, 0.4134], ["C", 0.8333, 0.1667, 0.4134], ["Si", 1.0, 0.5, 0.3727], ["Si", 0.1667, 0.8333, 0.3727], ["Si", 0.0, 0.0, 0.3727], ["Si", 0.1667, 0.3333, 0.3727], ["Si", 0.3333, 0.6667, 0.3727], ["Si", 0.3333, 0.1667, 0.3727], ["Si", 0.5, 0.5, 0.3727], ["Si", 0.6667, 0.8333, 0.3727], ["Si", 0.5, 1.0, 0.3727], ["Si", 0.6667, 0.3333, 0.3727], ["Si", 0.8333, 0.6667, 0.3727], ["Si", 0.8333, 0.1667, 0.3727], ["C", 0.1667, 0.6667, 0.3591], ["C", 0.3333, 0.0, 0.3591], ["C", 0.1667, 0.1667, 0.3591], ["C", 0.3333, 0.5, 0.3591], ["C", 0.5, 0.8333, 0.3591], ["C", 0.5, 0.3333, 0.3591], ["C", 0.6667, 0.6667, 0.3591], ["C", 0.8333, 0.0, 0.3591], ["C", 0.6667, 0.1667, 0.3591], ["C", 0.8333, 0.5, 0.3591], ["C", 0.0, 0.8333, 0.3591], ["C", 0.0, 0.3333, 0.3591], ["H", 0.1667, 0.6667, 0.3361], ["H", 0.3333, 0.0, 0.3361], ["H", 0.1667, 0.1667, 0.3361], ["H", 0.3333, 0.5, 0.3361], ["H", 0.5, 0.8333, 0.3361], ["H", 0.5, 0.3333, 0.3361], ["H", 0.6667, 0.6667, 0.3361], ["H", 0.8333, 0.0, 0.3361], ["H", 0.6667, 0.1667, 0.3361], ["H", 0.8333, 0.5, 0.3361], ["H", 0.0, 0.8333, 0.3361], ["H", 0.0, 0.3333, 0.3361], ["Si", 0.9995, 0.498, 0.0001], ["Si", 0.168, 0.8322, 0.0006], ["Si", 0.0007, 0.9958, 0.9988], ["Si", 0.1679, 0.3309, 0.9998], ["Si", 0.3332, 0.6671, 0.9991], ["Si", 0.3354, 0.1663, 0.0002], ["Si", 0.5013, 0.5006, 0.0002], ["Si", 0.6674, 0.8326, 0.9992], ["Si", 0.4978, 0.9958, 0.9984], ["Si", 0.6683, 0.3304, 0.9997], ["Si", 0.8327, 0.6635, 0.9991], ["Si", 0.8352, 0.1616, 0.0003], ["C", 0.1664, 0.6645, 0.0133], ["C", 0.3337, 0.9988, 0.0135], ["C", 0.1665, 0.1631, 0.0133], ["C", 0.3334, 0.4999, 0.0131], ["C", 0.4994, 0.8317, 0.0132], ["C", 0.5022, 0.3333, 0.0133], ["C", 0.6672, 0.6654, 0.0133], ["C", 0.8348, 0.9967, 0.0133], ["C", 0.6664, 0.162, 0.0128], ["C", 0.8325, 0.4973, 0.0135], ["C", 1.0, 0.8302, 0.0133], ["C", 0.0004, 0.331, 0.0134], ["Si", 0.1669, 0.6664, 0.0539], ["Si", 0.3337, 0.0001, 0.0539], ["Si", 0.1666, 0.1658, 0.0538], ["Si", 0.3336, 0.5006, 0.0537], ["Si", 0.5002, 0.8334, 0.0536], ["Si", 0.501, 0.3339, 0.0539], ["Si", 0.667, 0.6667, 0.0537], ["Si", 0.8339, 0.9996, 0.0538], ["Si", 0.6666, 0.1656, 0.0536], ["Si", 0.8331, 0.4998, 0.0539], ["Si", 0.0002, 0.8332, 0.0538], ["Si", 0.0004, 0.3332, 0.0539], ["C", 0.1667, 0.5, 0.0676], ["C", 0.3333, 0.8333, 0.0676], ["C", 0.1667, 1.0, 0.0676], ["C", 0.3333, 0.3333, 0.0676], ["C", 0.5, 0.6667, 0.0676], ["C", 0.5, 0.1667, 0.0676], ["C", 0.6667, 0.5, 0.0676], ["C", 0.8333, 0.8333, 0.0676], ["C", 0.6667, 1.0, 0.0676], ["C", 0.8333, 0.3333, 0.0676], ["C", 0.0, 0.6667, 0.0676], ["C", 0.0, 0.1667, 0.0676], ["Si", 0.1667, 0.5, 0.1083], ["Si", 0.3333, 0.8333, 0.1083], ["Si", 0.1667, 1.0, 0.1083], ["Si", 0.3333, 0.3333, 0.1083], ["Si", 0.5, 0.6667, 0.1083], ["Si", 0.5, 0.1667, 0.1083], ["Si", 0.6667, 0.5, 0.1083], ["Si", 0.8333, 0.8333, 0.1083], ["Si", 0.6667, 1.0, 0.1083], ["Si", 0.8333, 0.3333, 0.1083], ["Si", 0.0, 0.6667, 0.1083], ["Si", 0.0, 0.1667, 0.1083], ["C", 0.1667, 0.6667, 0.1218], ["C", 0.3333, 0.0, 0.1218], ["C", 0.1667, 0.1667, 0.1218], ["C", 0.3333, 0.5, 0.1218], ["C", 0.5, 0.8333, 0.1218], ["C", 0.5, 0.3333, 0.1218], ["C", 0.6667, 0.6667, 0.1218], ["C", 0.8333, 0.0, 0.1218], ["C", 0.6667, 0.1667, 0.1218], ["C", 0.8333, 0.5, 0.1218], ["C", 0.0, 0.8333, 0.1218], ["C", 0.0, 0.3333, 0.1218], ["Si", 0.1667, 0.6667, 0.1624], ["Si", 0.3333, 0.0, 0.1624], ["Si", 0.1667, 0.1667, 0.1624], ["Si", 0.3333, 0.5, 0.1624], ["Si", 0.5, 0.8333, 0.1624], ["Si", 0.5, 0.3333, 0.1624], ["Si", 0.6667, 0.6667, 0.1624], ["Si", 0.8333, 0.0, 0.1624], ["Si", 0.6667, 0.1667, 0.1624], ["Si", 0.8333, 0.5, 0.1624], ["Si", 0.0, 0.8333, 0.1624], ["Si", 0.0, 0.3333, 0.1624], ["C", 1.0, 0.5, 0.1758], ["C", 0.1667, 0.8333, 0.1758], ["C", 0.0, 0.0, 0.1758], ["C", 0.1667, 0.3333, 0.1758], ["C", 0.3333, 0.6667, 0.1758], ["C", 0.3333, 0.1667, 0.1758], ["C", 0.5, 0.5, 0.1758], ["C", 0.6667, 0.8333, 0.1758], ["C", 0.5, 1.0, 0.1758], ["C", 0.6667, 0.3333, 0.1758], ["C", 0.8333, 0.6667, 0.1758], ["C", 0.8333, 0.1667, 0.1758], ["Si", 1.0, 0.5, 0.2165], ["Si", 0.1667, 0.8333, 0.2165], ["Si", 0.0, 0.0, 0.2165], ["Si", 0.1667, 0.3333, 0.2165], ["Si", 0.3333, 0.6667, 0.2165], ["Si", 0.3333, 0.1667, 0.2165], ["Si", 0.5, 0.5, 0.2165], ["Si", 0.6667, 0.8333, 0.2165], ["Si", 0.5, 1.0, 0.2165], ["Si", 0.6667, 0.3333, 0.2165], ["Si", 0.8333, 0.6667, 0.2165], ["Si", 0.8333, 0.1667, 0.2165], ["C", 0.1667, 0.6667, 0.2301], ["C", 0.3333, 0.0, 0.2301], ["C", 0.1667, 0.1667, 0.2301], ["C", 0.3333, 0.5, 0.2301], ["C", 0.5, 0.8333, 0.2301], ["C", 0.5, 0.3333, 0.2301], ["C", 0.6667, 0.6667, 0.2301], ["C", 0.8333, 0.0, 0.2301], ["C", 0.6667, 0.1667, 0.2301], ["C", 0.8333, 0.5, 0.2301], ["C", 0.0, 0.8333, 0.2301], ["C", 0.0, 0.3333, 0.2301], ["H", 0.1667, 0.6667, 0.2531], ["H", 0.3333, 0.0, 0.2531], ["H", 0.1667, 0.1667, 0.2531], ["H", 0.3333, 0.5, 0.2531], ["H", 0.5, 0.8333, 0.2531], ["H", 0.5, 0.3333, 0.2531], ["H", 0.6667, 0.6667, 0.2531], ["H", 0.8333, 0.0, 0.2531], ["H", 0.6667, 0.1667, 0.2531], ["H", 0.8333, 0.5, 0.2531], ["H", 0.0, 0.8333, 0.2531], ["H", 0.0, 0.3333, 0.2531], ["O", 0.5857, 0.0631, 0.6811], ["O", 0.6245, 0.8876, 0.7876], ["Sc", 0.1667, 0.6422, 0.6547], ["O", 0.3229, 0.0693, 0.6766], ["Sn", 0.2856, 0.7924, 0.933], ["O", 0.7724, 0.6651, 0.6951], ["O", 0.6495, 0.7103, 0.9047], ["Sc", 0.2202, 0.3642, 0.7753], ["O", 0.6713, 0.3443, 0.6254], ["O", 0.7971, 0.399, 0.8658], ["Sn", 0.2958, 0.8812, 0.8348], ["O", 0.6434, 0.8373, 0.6769], ["O", 0.3997, 0.5239, 0.7954], ["O", 0.5943, 0.3305, 0.682], ["Sc", 0.5208, 0.8599, 0.708], ["O", 0.3076, 0.2284, 0.7913], ["O", 0.8715, 0.2409, 0.7629], ["O", 0.4162, 0.6958, 0.7403], ["O", 0.1718, 0.3227, 0.9651], ["Sc", 0.6977, 0.0525, 0.7595], ["Sc", 0.6842, 0.3062, 0.8286], ["O", 0.8478, 0.0408, 0.8919], ["N", 0.7071, 0.1302, 0.8403], ["O", 0.6988, 0.2155, 0.914], ["Sc", 0.1808, 0.5158, 0.8298], ["O", 0.3288, 0.9792, 0.9139], ["Sc", 0.8306, 0.2318, 0.8781], ["O", 0.9957, 0.4957, 0.965], ["O", 0.0038, 0.6514, 0.6751], ["Sc", 0.4815, 0.6547, 0.6512], ["O", 0.1676, 0.829, 0.9651], ["Sn", 0.9349, 0.4426, 0.7737], ["N", 0.3142, 0.8988, 0.79], ["N", 0.6835, 0.7781, 0.8473], ["Sc", 0.6735, 0.4644, 0.7726], ["O", 0.7158, 0.6587, 0.7894], ["Sc", 0.9571, 0.0983, 0.9308], ["O", 0.8904, 0.707, 0.8634], ["O", 0.3464, 0.1501, 0.7338], ["Sc", 0.7464, 0.6193, 0.8295], ["O", 0.5031, 0.5178, 0.6252], ["O", 0.0817, 0.6853, 0.9136], ["O", 0.6635, 0.8299, 0.9647], ["Sc", 0.2419, 0.0907, 0.8941], ["O", 0.0046, 0.922, 0.907], ["Sc", 0.5565, 0.6741, 0.7714], ["O", 0.591, 0.2444, 0.7833], ["Sn", 0.2646, 0.7317, 0.7631], ["N", 0.138, 0.6469, 0.7279], ["Sn", 0.3365, 0.3358, 0.9407], ["Sn", 0.8527, 0.3283, 0.9427], ["Sc", 0.2539, 0.5223, 0.7089], ["O", 0.5611, 0.4148, 0.8317], ["O", 0.43, 0.7709, 0.9097], ["O", 0.6439, 0.8285, 0.6232], ["Sn", 0.6422, 0.9272, 0.83], ["O", 0.0507, 0.4129, 0.8644], ["O", 0.1371, 0.6764, 0.8423], ["Sc", 0.9683, 0.6848, 0.7165], ["O", 0.4951, 0.5038, 0.9645], ["O", 0.0134, 0.9023, 0.7212], ["Sc", 0.5774, 0.4952, 0.7037], ["O", 0.324, 0.6598, 0.6246], ["O", 0.3305, 0.1653, 0.6245], ["N", 0.1502, 0.5285, 0.7821], ["O", 0.1597, 0.1974, 0.9157], ["O", 0.1877, 0.3178, 0.731], ["Sc", 0.6666, 0.9958, 0.6478], ["Sc", 0.4911, 0.1399, 0.7089], ["O", 0.984, 0.3016, 0.9153], ["Sn", 0.8262, 0.8442, 0.8813], ["O", 0.5535, 0.51, 0.7446], ["O", 0.0053, 0.0081, 0.6225], ["O", 0.3529, 0.4926, 0.9133], ["O", 0.8317, 0.6712, 0.6241], ["O", 0.4273, 0.259, 0.9124], ["Sc", 0.83, 0.5359, 0.6503], ["O", 0.8454, 0.1603, 0.9648], ["Sc", 0.5208, 0.6845, 0.9384], ["O", 0.144, 0.3197, 0.8151], ["Sc", 0.5054, 0.1518, 0.9348], ["N", 0.5117, 0.0143, 0.6259], ["O", 0.3502, 0.1787, 0.9651], ["Sc", 0.1823, 0.36, 0.8871], ["N", 0.0445, 0.0862, 0.6774], ["Sn", 0.1532, 0.0077, 0.6486], ["O", 0.3351, 0.5018, 0.8551], ["O", 0.9892, 0.5114, 0.6258], ["Sc", 0.9858, 0.5857, 0.8731], ["Sc", 0.3874, 0.1108, 0.7747], ["O", 0.5155, 0.013, 0.737], ["O", 0.3353, 0.6757, 0.9635], ["Sc", 0.9961, 0.7964, 0.9403], ["Sn", 0.3475, 0.3477, 0.8283], ["O", 0.1811, 0.3375, 0.6232], ["O", 0.3421, 0.7127, 0.6814], ["N", 0.8317, 0.4868, 0.8059], ["O", 0.2454, 0.2176, 0.8619], ["Sn", 0.0409, 0.2477, 0.6535], ["O", 0.6735, 0.3188, 0.9643], ["O", 0.8504, 0.1697, 0.6277], ["O", 0.4331, 0.8001, 0.8436], ["O", 0.836, 0.6634, 0.9644], ["Sc", 0.4822, 0.6829, 0.876], ["Sc", 0.8298, 0.8771, 0.7006], ["O", 0.8346, 0.5075, 0.7431], ["O", 0.104, 0.4319, 0.6747], ["O", 0.4795, 0.9887, 0.9635], ["O", 0.9976, 0.9827, 0.9637], ["Sn", 0.5071, 0.1737, 0.6484], ["Sc", 0.1619, 0.1239, 0.7178], ["O", 0.4246, 0.5201, 0.687], ["O", 0.1655, 0.8437, 0.6269], ["O", 0.7216, 0.9254, 0.7296]]}, "definitions": "The barrier for holes is the channel's valence edge less the insulator's, and that for electrons is the insulator's conduction edge less the channel's. By our own rule, the glass's valence edge passes over one filled level for every 20 anions, which in oxides usually puts it 0.2 to 0.7 eV under the highest, and with nitrogen can put it further. Its conduction edge passes over up to as many empty levels that are spread over fewer than ten atoms.", "notes_on_the_results": {"why_null": "Most of this design's stacks have no gap, so charge can cross their interfaces and pin the line-up. The mean barriers are left null, as are those of each stack with no gap."}, "run_times": ["r²SCAN and HSE06 on the channel's crystal (8 atoms): 8 s on 16 vCPUs (Intel Xeon).", "melt, quench and vibrations of the glass with PET-MAD, 6 runs (103 atoms): 1,236 to 3,499 s each on 4 vCPUs (AMD EPYC, Intel Xeon).", "r²SCAN relaxation of the glass in the DFT code, 6 runs (103 atoms): 141 to 902 s each on 16 vCPUs (AMD EPYC, Intel Xeon).", "levels of the glass in the DFT code, once with HSE06 and twice with dielectric-dependent PBE0, 6 runs (103 atoms): 292 to 436 s each on 16 vCPUs (AMD EPYC, Intel Xeon).", "melt and quench of the insulator on the channel with PET-MAD, 10 runs (282 atoms): 627 to 1,756 s each on 16 vCPUs (AMD EPYC, Intel Xeon).", "r²SCAN relaxation of the stack in the DFT code, 10 runs (378 atoms): 226 to 593 s each on 16 vCPUs (AMD EPYC, Intel Xeon)."]}